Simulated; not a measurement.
{"formula": "Ag2BeGeO4", "space_group": "I-4", "property": "Seebeck coefficient against doping and temperature", "of": {"carriers": "electrons"}, "method": {"name": "Boltzmann equation at a constant relaxation time, on r²SCAN's bands with spin–orbit coupling", "program": "The DFT code and BoltzTraP2 26.3.1"}, "notes": ["BoltzTraP2 interpolated the bands from 221 k-points that symmetry leaves distinct, and misses further points near the edges by about 1 meV.", "Each mass is that of one parabolic band with as many electrons and the same conductivity or Seebeck coefficient. Those are of the electrons alone, and count the undoped crystal's own among them.", "The values without an axis are for grains of all orientations side by side.", "While one sign of carrier conducts, the coefficient depends on how the relaxation time changes with energy, and not on its length. The second set of values has scattering in proportion to the density of states, which in doped crystals missed measurements by more, nearly always falling short, and sometimes had the wrong sign.", "The highest power factor is sought among the dopings of 10¹⁷ to 10²¹ per cm³ that give the coefficient the carriers' own sign, and leave the Fermi level within 0.5 eV of the gap.", "Doping only moves the Fermi level in the static crystal's bands, which is crude at 10²¹ per cm³. Phonon drag and polarons are left out, and whether the crystal can be so doped or so heated isn't calculated.", "The remaining notes are on the crystal's structure and ground state.", "r²SCAN puts Cu's and Ag's filled d levels too high, so such a compound's gap is typically 0.8 to 1.5 eV too narrow, and can close."], "caution": "Some of these results are doubtful; see the notes after them.", "values": {"net_doping_per_cm3": [1e+18, 1e+19, 1e+20, 1e+21], "seebeck_coefficient_microvolt_per_K": {"300 K": [-352, -167, -48, null], "600 K": [-443, -250, -92, null], "900 K": [-461, -302, -129, null]}, "seebeck_coefficient_with_scattering_by_density_of_states_microvolt_per_K": {"300 K": [-302, -126, -27, null], "600 K": [-391, -201, -57, null], "900 K": [-424, -250, -86, null]}, "seebeck_coefficient_by_axis_microvolt_per_K": {"a": {"300 K": [-352, -167, -48, null], "600 K": [-443, -250, -92, null], "900 K": [-456, -302, -129, null]}, "c": {"300 K": [-351, -167, -48, null], "600 K": [-442, -249, -92, null], "900 K": [-474, -301, -129, null]}}, "conductivity_over_relaxation_time_1e18_per_ohm_m_s": {"300 K": [0.083, 0.81, 7.4, null], "600 K": [0.079, 0.78, 7.3, null], "900 K": [0.097, 0.76, 7.1, null]}, "conductivity_over_relaxation_time_by_axis_1e18_per_ohm_m_s": {"a": {"300 K": [0.084, 0.83, 7.6, null], "600 K": [0.081, 0.8, 7.5, null], "900 K": [0.1, 0.78, 7.3, null]}, "c": {"300 K": [0.079, 0.78, 7.0, null], "600 K": [0.075, 0.75, 6.9, null], "900 K": [0.091, 0.72, 6.7, null]}}, "undoped_seebeck_coefficient_microvolt_per_K": {"600 K": -688, "900 K": -469}, "undoped_seebeck_coefficient_with_scattering_by_density_of_states_microvolt_per_K": {"600 K": -768, "900 K": -491}, "undoped_seebeck_coefficient_by_axis_microvolt_per_K": {"a": {"600 K": -642, "900 K": -443}, "c": {"600 K": -796, "900 K": -527}}, "undoped_conductivity_over_relaxation_time_1e18_per_ohm_m_s": {"600 K": 0.0011, "900 K": 0.046}, "undoped_conductivity_over_relaxation_time_by_axis_1e18_per_ohm_m_s": {"a": {"600 K": 0.0011, "900 K": 0.048}, "c": {"600 K": 0.00095, "900 K": 0.042}}, "undoped_carriers_of_each_sign_per_cm3": {"600 K": 1.2e+16, "900 K": 5.8e+17}, "fermi_level_above_the_conduction_band_bottom_eV": {"300 K": [-0.04, 0.04, 0.22, null], "600 K": [-0.14, -0.01, 0.21, null], "900 K": [-0.24, -0.07, 0.19, null]}, "conductivity_mass_in_electron_masses": {"300 K": [0.34, 0.35, 0.38, null], "600 K": [0.36, 0.36, 0.39, null], "900 K": [0.37, 0.37, 0.4, null]}, "seebeck_mass_in_electron_masses": {"300 K": [0.33, 0.33, 0.35, null], "600 K": [0.34, 0.34, 0.35, null], "900 K": [0.34, 0.35, 0.36, null]}, "highest_power_factor_over_relaxation_time_1e10_W_per_m_K2_s": {"300 K": 2.4, "600 K": 6.5, "900 K": 12}, "doping_at_that_power_factor_per_cm3": {"300 K": 2e+19, "600 K": 5e+19, "900 K": 1e+20}, "seebeck_coefficient_at_that_power_factor_microvolt_per_K": {"300 K": -131, "600 K": -131, "900 K": -132}, "gap_of_these_bands_eV": 1.0}, "structure": {"cell": {"a": 4.955, "c": 7.67}, "sites": [["Ag", "2a", 0, 0, 0], ["Ag", "2c", 0, 0.5, 0.25], ["Be", "2b", 0, 0, 0.5], ["Ge", "2d", 0, 0.5, 0.75], ["O", "8g", 0.134, 0.2408, 0.6194]], "relaxed_in": "r²SCAN", "starting_structure": "a calculated one from the Alexandria database"}, "ground_state": {"method": "r²SCAN", "program": "dft", "energy_above_hull_meV_per_atom": 19, "magnetic_order": "none"}, "notes_on_the_results": {"notes": ["The undoped crystal's own electrons and holes change the coefficient by 10 μV/K or more up to 10¹⁸ per cm³ at 900 K, and the second set's often at heavier doping and lower temperature too. Those values hang on the gap, and on giving electrons and holes the same relaxation time. r²SCAN usually makes a gap too narrow. HSE06 gives these bands a gap of 2.16 eV.", "The bands have a gap of 1.00 eV, against a gap of 1.04 eV without spin–orbit coupling.", "Within 0.3 eV of their bottom, the conduction bands have minima at Γ (one valley).", "The undoped values hang on the gap, and the coefficient above all on the assumption that electrons and holes have the same relaxation time. At 600 K they hold only for a perfect crystal, since a real one's defects can outnumber so few carriers. At 600 K the coefficient can be tens of μV/K off, since the sums count no state over 18 kT from the Fermi level. At 300 K the gap is too wide for the sums to give them.", "A null Seebeck coefficient at one doping is where the Fermi level would lie over 0.5 eV beyond the gap, which wasn't calculated."], "on_the_method": {"known_error": "In our only tests with gaps over 1 eV in r²SCAN, on three oxides and TiCoSb, whose gaps reach 2.2 eV, it fell short of all 14 measured coefficients, typically by a third."}}, "run_times": {"this_property": ["r²SCAN+SOC single point with band energies, 2 runs (8 atoms, 5×5×5 k-mesh): 14 s (bands at 67 k-points) and 17 s (bands at 173 k-points) on 16 vCPUs (AMD EPYC).", "r²SCAN+SOC single point with band energies (8 atoms, 5×5×5 k-mesh, bands at 21 k-points): 22 s on 4 vCPUs (AMD EPYC).", "BoltzTraP2, band interpolation and Boltzmann transport (8 atoms, 12 bands, 221 irreducible k-points): 8 s on 4 vCPUs (AMD EPYC).", "BoltzTraP2, band interpolation and search for valleys (8 atoms, 12 bands, 221 irreducible k-points): 3 s on 4 vCPUs (AMD EPYC).", "Together these used 10 vCPU-minutes."]}}